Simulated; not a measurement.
{"formula": "Cu4AgIn", "space_group": "F-43m", "property": "relaxed structure and formation energy", "method": {"name": "r²SCAN", "program": "dft", "known_error": "On alloys and other crystals with few anions or none in our tests, it missed measured formation enthalpies by 0.05 eV per atom and volumes by 1.5% on average. Its competing phases and elements may have used any of our builds. Put on one zero, their energies agreed within 0.13 meV per atom in nine of ten, but about one magnetic run in fifty ended in another state."}, "notes": ["A learned potential took the relaxation's first steps, and DFT finished it. No distortion of lower symmetry was looked for, except any that an order of spins or orbitals brings, so the crystal may be unstable against one.", "The hull is built from a list of measured and predicted phases of these elements, in the same method. Most of those were relaxed by a learned potential and then loosely by DFT, which in a few left the potential's cell as it was.", "In our tests the cohesive energies of 22 transition metals missed by 0.4 eV per atom on average, and a compound carries its elements' errors in proportion.", "The states at the Fermi level are averaged over about 0.1 eV.", "The formation energy is relative to fcc Cu, fcc Ag and tetragonal In.", "Our list of phases has no other structure of this formula, so none was compared."], "values": {"formation_energy_eV_per_atom": 0.009, "energy_above_hull_meV_per_atom": 35, "cohesive_energy_eV_per_atom": 3.47, "band_gap_eV": 0.0, "states_at_fermi_level_per_eV_per_atom": 0.34, "unenhanced_sommerfeld_coefficient_mJ_per_K2_per_mol_of_atoms": 0.79, "density_g_per_cm3": 9.38, "volume_Å3_per_atom": 14.07, "magnetic_order": "none", "dimensions_of_bonding": 3, "is_polar": false, "nearest_neighbours_Å": {"Cu–Cu": 2.46, "Cu–Ag": 2.89, "Cu–In": 2.89}, "neighbours": {"Cu": "6 Cu (3 at 2.46 and 3 at 2.47 Å), 3 Ag at 2.89 Å and 3 In at 2.89 Å [icosahedron]", "Ag": "12 Cu at 2.89 Å and 4 In at 3.02 Å", "In": "12 Cu at 2.89 Å and 4 Ag at 3.02 Å"}, "lowest_mixture_of_other_formulas": [{"formula": "Cu", "share_of_atoms": 0.407}, {"formula": "Cu7In3", "space_group": "P-1", "share_of_atoms": 0.37, "formation_energy_eV_per_atom": -0.038, "structure_is_from": "the Materials Project"}, {"formula": "Ag3In", "space_group": "Pmmn", "share_of_atoms": 0.222, "formation_energy_eV_per_atom": -0.054, "structure_is_by_analogy": true}], "energy_above_that_mixture_meV_per_atom": 35}, "structure": {"cell": {"a": 6.964}, "sites": [["Cu", "16e", 0.6252, 0.6252, 0.6252], ["Ag", "4a", 0, 0, 0], ["In", "4c", 0.25, 0.25, 0.25]], "relaxed_in": "r²SCAN", "before_relaxation": {"source": "a calculated one from the Alexandria database", "space_group": "F-43m", "cell": {"a": 7.07}, "sites": [["Cu", "16e", 0.6252, 0.6252, 0.6252], ["Ag", "4a", 0, 0, 0], ["In", "4c", 0.25, 0.25, 0.25]]}}, "notes_on_the_results": {"notes": ["No lower state came from starting with parallel spins."]}, "run_times": {"relaxation_and_ground_state": ["The learned potential PET-MAD, first guess at the structure, which DFT may not use (6 atoms): 10 s on 4 vCPUs (AMD EPYC).", "r²SCAN single point, 5 runs (6 atoms): from 7 s (7×7×7 k-mesh, light settings) to 16 s (5×5×5 k-mesh, spin-polarised) on 4 vCPUs (Intel Xeon), summing to 54 s.", "r²SCAN relaxation (6 atoms, 432 k-points, 5 steps): 6 s on 4 vCPUs (AMD EPYC).", "r²SCAN single point with band energies (6 atoms, 8×8×8 k-mesh, bands at 96 k-points): 7 s on 4 vCPUs (AMD EPYC).", "Together these used 5.1 vCPU-minutes."]}}